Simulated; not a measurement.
{"formula": "V3Zn4", "space_group": "P6_3/m", "property": "altermagnetism and spin splitting", "method": {"name": "r²SCAN", "program": "dft", "known_error": "Its classing of a given order agreed with a second analysis for all 137 antiferromagnets in our tests, so it is as sure as the calculated order and structure."}, "notes": ["The remaining notes are on the crystal's structure and ground state.", "r²SCAN's large moments on V made several metals' volumes over 5% too large in our tests."], "caution": "The crystal's structure or ground state is in some doubt; see the notes after the results.", "values": {"is_altermagnet": false, "largest_spin_moment_within_a_sphere_μB": 1.67}, "structure": {"cell": {"a": 7.161, "c": 4.406}, "sites": [["V", "6h", 0.4744, 0.1038, 0.25], ["Zn", "2c", "1/3", "2/3", 0.25], ["Zn", "6h", 0.0502, 0.81, 0.25]], "relaxed_in": "r²SCAN", "starting_structure": "a calculated one from the Open Quantum Materials Database"}, "ground_state": {"method": "r²SCAN", "program": "dft", "energy_above_hull_meV_per_atom": 108, "magnetic_order": "antiferromagnetic"}, "notes_on_the_results": {"notes": ["In the calculated order, spins are opposed in 2/3 of the V–V pairs at 2.65 Å and in all at 2.78 Å. The real crystal's pattern can be another.", "It isn't an altermagnet, since an inversion takes one spin's atoms to the other's, which makes the two spins' bands the same at every k-point. None of the orders that were searched is one.", "The remaining notes are on the crystal's structure and ground state.", "Another structure of this formula, one from OQMD in space group P2_1/m, lies 16 meV per atom below the crystal.", "Only some starts reach its moments, and DFT often gives such a metal moments that the real one lacks, so this one's may not be real.", "A non-collinear magnetic order, of which none was calculated, is likely to be lower.", "In its magnetic order, a distortion strains the crystal by up to 0.8% and shifts atoms by up to 0.05 Å, which is averaged out in the structure that is given."]}}